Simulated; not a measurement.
{"what": "The least recoil energy that knocks ZnBr off a surface, as in sputtering and in the ion step of plasma atomic layer etching", "surface": "a rearranged form of amorphous InGaZnO₄ with OH, then modified (OH replaced by Br: 8 in the cell, or 6.9 per nm²)", "kick": "It's given to the group ZnBr, led by its Zn, with ligands that it shared with its neighbours, along the outward normal. All its atoms get the same velocity, whereas a real collision usually hits one. Of a recoil of the Zn alone, only 45% would be the motion of the group as a whole, so its threshold could be quite different.", "series": "Other records change the material, its ending, the modifier, its coverage, the kicked atoms or the angle.", "method": "Born–Oppenheimer molecular dynamics in plane-wave PAW DFT, with r²SCAN in VASP, a cutoff of 400 eV and no dipole correction. It has Γ alone, Gaussian smearing of 0.08 eV, whose free energy it follows, and the PAW files Br, Ga_d, H, In_d, O and Zn.", "search": "The kicked atoms are given one common velocity, and the rest start still, at 0 K. Velocity Verlet moves them on VASP's forces, with no thermostat and a time step that keeps each move under about 0.1 Å. As bonds stretch, the electrons are solved again from spin-polarised starts, and a lower state is taken. A trial near the threshold then goes back to about where that state became the lower. The energy that it still gains is added to the outward motion of the kicked atoms and their ligands. A trial ends once the leading atom has turned back, or has come clear, with whatever it carries, by 2.5 Å more than the covalent radii's sum and at least 4 Å, or by 0.8 Å less once it's over the whole slab and pulled by under 0.2 eV/Å. One that does neither in 1.6 ps or 700 steps, or that nears the slab's next image, counts as not leaving. One that is clear counts as leaving if it has energy to spare. That is its kinetic energy along the normal, less the binding that remains and the numerical drift of the total energy, of which a hot molecule, or one with atoms that weren't kicked, is charged only its rise's share. The binding comes from the slab and the fragment calculated apart, each neutral and as it stands. Kicks are tried until one that takes it off and one that doesn't lie within 6%. That assumes that a stronger kick never does less, which can fail where the atom runs into others or can take them with it. Where that seemed likely, a weaker kick was tried too.", "limits": "This is one site and one direction, and counts only the first flight. What leaves is taken to be neutral, and the electrons stay in their lowest state that was found. Their total spin is free to change, which a real flight may be too quick for, and would then cost more. There are no vibrations, which would spread the threshold, and no spin–orbit coupling, which would lower it for a heavy open-shell atom. It isn't the ion energy at which sputtering begins, since an ion passes on only part of its energy, and that has to be turned outwards.", "check_against_measurements": "Three thresholds in r²SCAN were checked against electron-beam damage. A threshold's largest part is the energy to free an atom, which was checked by 24 elements' cohesive energies, without zero-point or spin–orbit terms. In r²SCAN those are a mean of 0.36 eV (6%) off, and the differences between elements 0.51 eV (25%), of which 94% have the right sign. The three thresholds meet the marks that were set beforehand, and those differences miss theirs, of 20%. Neither check has a surface of this sort, so it's unchecked.", "slab": "Ga₁₂In₁₂Zn₁₂Br₈H₆O₄₇, over 116 Å². The slab was cut from a glass that the learned potential PET-MAD-S 1.6 quenched from the melt, and that r²SCAN+rVV10 relaxed to zero stress. Its lower part is held, and carries three split water molecules. That potential placed the water, and annealed the slab, and r²SCAN+rVV10 then chose among several forms. This is one patch of 1.2 nm² of one glass, whose sites differ from each other and from other patches'. All that, and any count in its name, describes the surface as it was first made. A further search with nothing added, on learned potentials and then in DFT, found a rearranged form, which is the start here. Its energy against the first, in eV a cell, is -0.44 in r²SCAN+rVV10, -0.20 in RPBE and -0.43 in rev-vdW-DF2. Back bonds broken: 3 Ga–O, 2 In–O and 1 Zn–O. New ones: 2 In–O, 1 Ga–O and 1 Zn–O. A real surface needn't have this form. The modified layer is the lowest, in r²SCAN+rVV10 in our DFT code, of those that learned potentials proposed after 8,922 trial structures. A plasma leaves a layer that is less ordered, and often thicker. Its lattice is r²SCAN+rVV10's, from our DFT code. Its free atoms were relaxed in r²SCAN in VASP, to a largest force of 0.03 eV/Å.", "threshold_in_r²SCAN": {"eV": 4.53, "between_eV": [4.526, 4.775], "found": "where the spare energy vanishes, by interpolation", "the_Zn_leaves_just_above_it_as": "ZnBr₂"}, "the_kicked_atoms": {"about": "In r²SCAN, before the kick. Bonds are judged by distance, up to 1.25 times the covalent radii's sum, but none is counted between a compound's cations, and only one for an H on a non-metal. Bader's charges scatter by about 0.1 e between like atoms.", "kicked_mass_Da": 145.3, "depth_of_the_Zn_under_the_highest_atom_Å": 1.66, "bonds_to_the_rest_Å": {"Zn–O": [1.96, 1.99], "Zn–Br": [2.53], "Br–In": [2.98], "Br–Zn": [2.99]}, "bonds_within_the_group_Å": {"Zn–Br": [2.44]}, "in_the_way": "Going straight, a kicked Zn would pass 2.16 Å from Br 89. They're 2.53 Å apart at rest, and their covalent radii sum to 2.42. That atom is carried off too.", "Bader_charges_e": {"the_kicked_Zn": 1.19, "the_whole_group": 0.63, "mean_of_the_atoms_that_hold_it": {"Br": -0.54, "In": 1.7, "O": -1.26, "Zn": 1.22}}, "the_slab's_gap_on_these_k_points_eV": 1.9}, "frozen_removal_energy": {"about": "The energy to take the kicked atoms far away with every atom frozen, theirs and the slab's, as single points on the r²SCAN structure. The slab and the free atoms are each neutral, and each the lowest that a few starting spins led to. The other methods start from r²SCAN's electronic states, and only rVV10 has long-range dispersion. Nothing relaxes, so it's more than a desorption energy.", "eV": {"r²SCAN": 6.37, "r²SCAN+rVV10": 6.77, "PBEsol": 6.11, "RPBE": 4.5, "HSE06": 6.25}, "the_methods": "agree that it costs energy", "spread_eV": 2.27, "spread_%_of_r²SCAN's": 35.7, "moments_in_r²SCAN_μB": {"free ZnBr": 1, "the slab that is left": 1.0}}, "trials_in_r²SCAN": [{"kick_eV": 4.122, "outcome": "the Zn turned back", "after_fs": 647, "steps_calculated": 217, "highest_rise_of_the_group's_centre_Å": 4.13, "drift_of_the_total_energy_%_of_the_kick": 6.3}, {"kick_eV": 4.526, "outcome": "ZnBr₂ comes clear, but would fall back", "after_fs": 788, "steps_calculated": 264, "highest_rise_of_the_group's_centre_Å": 5.98, "binding_that_remains_eV": 0.04, "spare_eV": -0.01, "drift_of_the_total_energy_%_of_the_kick": 8.2}, {"kick_eV": 4.775, "outcome": "ZnBr₂ leaves", "after_fs": 689, "steps_calculated": 231, "highest_rise_of_the_group's_centre_Å": 7.32, "binding_that_remains_eV": 0.03, "spare_eV": 0.39, "drift_of_the_total_energy_%_of_the_kick": 6.0}, {"kick_eV": 5.531, "outcome": "ZnBr₂ leaves", "after_fs": 482, "steps_calculated": 162, "highest_rise_of_the_group's_centre_Å": 7.04, "kinetic_energy_along_the_normal_eV": 1.36, "binding_that_remains_eV": 0.03, "spare_eV": 1.23, "drift_of_the_total_energy_%_of_the_kick": 3.9}, {"kick_eV": 9.218, "outcome": "ZnBr₂ leaves", "after_fs": 223, "steps_calculated": 77, "highest_rise_of_the_group's_centre_Å": 5.6, "kinetic_energy_along_the_normal_eV": 4.04, "binding_that_remains_eV": 0.04, "spare_eV": 3.89, "drift_of_the_total_energy_%_of_the_kick": 1.5}], "the_slowest_flight_that_left": {"about": "In r²SCAN, after the kick of 4.775 eV. The rise, the kinetic energy and the pull are along the normal, for the centre of mass of the kicked atoms with any ligands that hung on them, less any that have broken away. Their moment is that within the PAW spheres, which hold only part of it.", "columns": ["fs", "rise_Å", "kinetic_energy_eV", "the_cell's_potential_energy_eV", "pull_back_eV_per_Å", "moment_μB"], "rows": [[23.04, 0.56, 3.92, 0.76, 2.34, 0.0], [44.04, 1.0, 2.88, 1.55, 2.09, 0.0], [74.04, 1.54, 2.06, 2.18, 1.11, 0.0], [104.04, 2.01, 1.64, 2.41, 0.76, 0.0], [140.04, 2.51, 1.35, 2.38, 0.15, 0.0], [179.04, 3.04, 1.38, 2.54, 0.46, 0.0], [218.04, 3.52, 0.92, 2.72, 0.95, 0.0], [269.03, 4.02, 0.6, 2.78, 0.32, 0.0], [326.03, 4.52, 0.78, 2.98, -1.68, 0.0], [371.03, 5.01, 0.69, 2.97, 1.52, 0.0], [449.03, 5.52, 0.32, 2.79, -0.79, 0.0], [524.03, 6.02, 0.44, 3.46, -0.83, 0.0], [584.03, 6.51, 0.47, 3.18, -0.26, 0.0], [638.02, 7.01, 0.65, 3.0, 1.63, 0.0]], "hardest_pull_eV_per_Å": 2.47, "at_a_rise_of_Å": 0.63, "as_ZnBr₂_comes_clear": {"angle_from_the_normal_deg": 35, "kinetic_energy_of_its_sideways_motion_eV": 0.26, "kinetic_energy_of_its_rotation_and_vibration_eV": 0.51, "kinetic_energy_of_the_slab_eV": 0.62, "largest_move_of_an_atom_of_the_slab_Å": 2.84}}, "tests_of_the_method": {"The frozen removal energy in r²SCAN on a shifted 2×2 mesh": {"eV": 6.39, "difference_eV": 0.02, "difference_%": 0.3}}, "structure": {"about": "In Å, with atoms counted from 0.", "cell": [[10.829, 0.0, 0.0], [0.318, 10.751, 0.0], [0.0, 0.0, 25.9]], "symbols": ["O", "O", "Zn", "Zn", "O", "In", "In", "O", "O", "O", "Zn", "O", "O", "In", "Ga", "Ga", "O", "O", "O", "O", "O", "Zn", "O", "In", "In", "O", "O", "O", "O", "In", "O", "In", "Zn", "O", "Ga", "Zn", "In", "O", "Zn", "O", "O", "H", "H", "O", "H", "H", "O", "H", "H", "In", "O", "O", "O", "O", "Ga", "O", "O", "Zn", "O", "O", "Ga", "O", "O", "O", "O", "Ga", "Ga", "In", "Zn", "Zn", "In", "In", "Ga", "O", "O", "Ga", "O", "O", "Zn", "O", "Zn", "O", "O", "O", "O", "Ga", "Ga", "Ga", "O", "Br", "Br", "Br", "Br", "Br", "Br", "Br", "Br"], "positions": [[8.868, 9.608, 3.05], [4.489, 2.702, 5.114], [3.717, 7.121, 3.902], [6.086, 3.032, 4.03], [6.423, 4.947, 3.963], [3.377, 4.463, 5.578], [2.622, 1.39, 5.402], [1.716, 3.176, 5.243], [3.888, 10.652, 4.162], [0.259, 7.92, 5.051], [0.766, 6.134, 4.088], [2.601, 5.678, 4.016], [10.501, 5.272, 5.447], [7.698, 0.346, 4.124], [4.83, 9.322, 5.173], [9.493, 8.29, 4.071], [5.386, 7.717, 4.442], [3.435, 8.628, 6.243], [8.09, 4.944, 6.619], [6.345, 10.305, 5.376], [8.415, 7.617, 5.45], [1.709, 9.127, 5.236], [9.246, 10.39, 5.787], [6.727, 6.307, 5.645], [10.23, 7.105, 6.838], [7.258, 2.042, 5.269], [2.184, 5.177, 7.183], [3.678, 0.929, 7.12], [9.913, 2.411, 6.734], [0.573, 3.853, 6.89], [4.987, 5.459, 6.582], [7.68, 9.351, 6.783], [4.381, 7.154, 7.381], [0.994, 0.127, 5.881], [10.218, 0.599, 6.681], [8.079, 2.971, 6.749], [5.629, 1.426, 6.6], [6.286, 7.765, 7.385], [2.419, 8.978, 7.968], [6.467, 2.804, 7.964], [10.09, 6.826, 2.95], [9.985, 6.903, 2.0], [9.552, 5.044, 5.396], [6.706, 1.677, 2.732], [6.159, 1.301, 2.038], [6.772, 5.285, 3.134], [2.513, 8.651, 3.381], [1.832, 8.44, 2.737], [3.297, 10.146, 3.561], [2.439, 5.513, 9.316], [0.59, 8.458, 7.876], [3.379, 7.385, 8.957], [10.179, 5.547, 8.378], [6.996, 5.754, 9.201], [10.277, 9.286, 9.11], [8.803, 8.303, 8.35], [6.654, 0.121, 7.96], [5.574, 4.549, 8.307], [2.947, 10.168, 9.355], [1.508, 2.234, 8.104], [2.949, 1.245, 8.875], [9.988, 0.294, 8.513], [4.221, 4.521, 9.707], [4.515, 1.618, 9.86], [8.891, 3.326, 9.355], [8.41, 4.872, 8.465], [7.147, 7.612, 9.181], [6.694, 1.315, 9.582], [4.129, 8.758, 10.137], [9.063, 0.712, 12.355], [1.095, 2.799, 12.179], [10.731, 2.081, 9.442], [4.765, 3.176, 10.836], [8.192, 7.834, 10.946], [1.681, 1.468, 10.705], [8.383, 3.388, 11.323], [7.795, 0.129, 10.974], [0.994, 4.023, 10.247], [11.462, 7.953, 11.843], [9.913, 2.247, 11.414], [1.766, 10.382, 11.021], [6.621, 3.013, 10.862], [6.008, 8.828, 10.103], [9.12, 5.145, 11.389], [10.877, 9.485, 10.824], [8.288, 6.564, 12.253], [7.195, 9.359, 11.443], [-0.246, 5.374, 10.279], [0.996, 6.666, 10.504], [7.944, 2.562, 13.676], [0.66, 4.405, 14.014], [9.612, -3.169, 13.707], [3.82, 3.073, 12.962], [6.536, 9.656, 13.62], [6.333, 5.88, 13.187], [3.042, 8.638, 12.401], [11.093, 0.347, 13.666]], "held_atoms": [0, 1, 2, 3, 4, 5, 6, 7, 8, 9, 10, 11, 12, 13, 14, 15, 16, 17, 18, 19, 20, 21, 22, 23, 24, 25, 26, 27, 28, 29, 30, 31, 32, 33, 34, 35, 36, 37, 38, 39, 40, 41, 42, 43, 44, 45, 46, 47, 48], "kicked_atoms": [69, 96], "direction_of_the_kick": [0, 0, 1], "moves_of_over_0.2_Å_by_the_end_of_the_trial_at_4.775_eV": {"Zn 69": [-1.27, 2.9, 6.81], "O 73": [0.23, -0.07, 0.09], "Ga 75": [0.07, -0.17, -0.23], "O 76": [0.2, -0.21, -0.53], "Zn 78": [0.17, -0.17, -0.01], "O 81": [0.02, -0.17, 0.18], "O 82": [0.16, -0.17, 0.09], "O 84": [0.19, -0.17, -0.04], "Ga 85": [0.19, -0.1, 0.01], "Ga 86": [0.3, 0.01, -0.09], "Br 89": [-0.69, 0.59, 3.34], "Br 90": [0.35, -2.78, 0.46], "Br 91": [0.5, -0.71, 0.01], "Br 92": [-0.12, 0.79, -0.08], "Br 93": [0.05, 0.23, -0.22], "Br 94": [0.66, -0.11, 0.66], "Br 96": [-2.91, 2.66, 7.74]}}, "run_times": ["r²SCAN relaxation in VASP (97 atoms): 1,063 s on 16 vCPUs (AMD EPYC).", "single point in VASP (r²SCAN), 8 runs (94 to 97 atoms): 234 to 1,282 s each on 16 vCPUs (AMD EPYC).", "single points of a free atom or molecule in VASP, in several spin states (r²SCAN), 5 runs (2 to 3 atoms): 36 to 69 s each on 16 vCPUs (AMD EPYC, Intel Xeon).", "a leg of a r²SCAN trajectory in VASP, 22 runs (97 atoms): 607 to 5,257 s each on 16 vCPUs (AMD EPYC, Intel Xeon).", "single points in VASP (r²SCAN, r²SCAN+rVV10, PBEsol, RPBE), 2 runs (95 to 97 atoms): 364 to 816 s each on 16 vCPUs (AMD EPYC).", "single points of a free atom or molecule in VASP, in several spin states (r²SCAN, r²SCAN+rVV10, PBEsol, RPBE) (2 atoms): 91 s on 16 vCPUs (Intel Xeon).", "r²SCAN single point in VASP, with Bader's charges by critic2 (97 atoms): 207 s on 16 vCPUs (AMD EPYC).", "single points in VASP (r²SCAN, HSE06), 2 runs (95 to 97 atoms): 1,053 to 3,032 s each on 16 vCPUs (AMD EPYC).", "single points of a free atom or molecule in VASP, in several spin states (r²SCAN, HSE06) (2 atoms): 98 s on 16 vCPUs (AMD EPYC)."]}